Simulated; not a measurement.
{"formula": "CdO", "space_group": "Fm-3m", "property": "the electronic and static permittivities, Born charges and optical vibrations at Γ", "method": {"name": "the dielectric response, starting from the crystal as relaxed in r²SCAN+D3", "program": "our DFT code", "run_in": "r²SCAN+D3", "as_run": ["Our DFT code calculated the response to a field and the vibrations at Γ by perturbation theory in r²SCAN+D3, for the relaxed crystal. The k-mesh may be coarse for the vibrations. It wasn't refined further, since a small error in their forces would change the static permittivity by under 4%."], "by_quantity": ["birefringence: r²SCAN+D3, of the electrons alone, at long wavelengths; in size", "refractive index: r²SCAN+D3, of the electrons alone, at long wavelengths"], "in_general": "Perturbation theory gives the electronic permittivity and, except in most magnets, the Born charges. Where it can't take the ground state's functional, another stands in. Harmonic vibrations give the ions' part. Against measurements, r²SCAN's electronic permittivity was typically 5% off (HSE06's 2%), at worst 31% high or 66% low, and the top frequency 3%. Across 120 crystals, r²SCAN's static permittivity was typically 4% off below 20, and 21% above. Our DFT code gives the electrons' response and force constants. A repeat uses VASP. Our own scripts take slopes where runs give only forces or Berry phases, impose symmetry and sum rules, find the modes, and apply Gonze and Lee's formulas."}, "caution": "Some of these results are doubtful; see the notes after them.", "values": {"electronic_permittivity": 5.78, "static_permittivity": 16.6, "refractive_index": 2.404, "birefringence": 0, "lowest_optical_vibration_at_Γ_in_cm⁻¹": 274, "highest_vibration_at_Γ_without_the_longitudinal_shift_in_cm⁻¹": 274, "highest_vibration_at_Γ_with_the_longitudinal_shift_in_cm⁻¹": 464}, "structure": {"cell": {"a": 4.687}, "sites": [["Cd", "4a", 0, 0, 0], ["O", "4b", 0.5, 0.5, 0.5]], "relaxed_in": "r²SCAN+D3", "starting_structure": "a measured one from the Crystallography Open Database"}, "notes_on_the_results": {"notes": ["Our DFT code calculated the response to a field and the vibrations at Γ by perturbation theory in r²SCAN+D3, for the relaxed crystal. The k-mesh may be coarse for the vibrations. It wasn't refined further, since a small error in their forces would change the static permittivity by under 4%.", "Electronic permittivity ε∞, with the ions held: 5.78. Well below the gap and above the vibrations, the mean gives a refractive index of 2.404.", "Born charges in e, as means over directions: Cd +2.44, O −2.44.", "Static permittivity, with the ions free and the cell held: 16.6. The ions' part comes from the vibration at 274 cm⁻¹, whose kinetic energy is 88% O and 12% Cd.", "Optical vibrations at Γ, without the longitudinal shift, in cm⁻¹: 274* (×3). Those marked * are infrared-active. With the field that a long polar wave brings, the highest frequency in any direction is 464 cm⁻¹."]}, "run_times": {"this_calculation": ["Our DFT code, r²SCAN+D3 DFPT Γ-point phonons, permittivity and Born charges with their ground state (2 atoms, 8×8×8 k-mesh, 10×10×10 non-uniform k-mesh for the field's response in a reduced basis): 28 s on 4 vCPUs (Intel Xeon)."]}}